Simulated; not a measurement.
{"formula": "KN3O4", "space_group": "P2_1/c", "property": "orbital make-up of the electronic states", "method": {"name": "r²SCAN, with Löwdin's projections of the states", "program": "our DFT code", "known_error": "In our tests on 61 crystals, our DFT code and VASP agreed within 0.05 eV on a centre and 1 point on a share nine times in ten, but another choice of orbitals often changes a share by 10 to 60% of itself, and typically moves a centre by 0.1 eV, or by 0.3 for an early metal's d and 0.7 for a metal's p."}, "notes": ["Our DFT code projects the states on free atoms' orbitals, made orthogonal by Löwdin's method, and our own script averages over energy, so counts and shares are approximate.", "A shell's centre is the mean energy of the middle 80% of its filled states, over all its element's atoms, and its marks are the means around their 10% and 90% points. Its count includes its share of the bonds, so a formally empty shell has one too.", "What a shell has below the lowest energy that is counted, as in the 2s bands of N, O and F, is left out, so its count can be short.", "Energies are from the valence-band top, and states are counted down to −12 eV, or −17 for K 3p. A shell may have gaps between its marks, so its centre is a mean and needn't be a level. Weight in a distant band can pull a mark far out, and the centre too.", "The shares of the highest filled and the lowest empty state are means over any states that are degenerate with them. Those within 0.3 eV can differ, since a flatter band nearby can outweigh that state.", "The rest of the states lies in shells that aren't named, such as most elements' outer s, or in no orbital, as between the atoms. Most metals' empty p shells aren't projected on, so their neighbours' counts and shares take in part of that weight.", "The remaining notes are on the crystal's structure and ground state.", "The gap in r²SCAN is typically 20 to 30% too narrow, by our tests."], "values": {"filled_shells": {"K 3p": {"electrons_per_atom": 6.0, "centre_eV": -10.8, "lower_mark_eV": -10.9, "upper_mark_eV": -10.7}, "N 2p": {"electrons_per_atom": 2.2, "centre_eV": -5.0, "lower_mark_eV": -8.0, "upper_mark_eV": -0.4}, "O 2p": {"electrons_per_atom": 4.4, "centre_eV": -2.72, "lower_mark_eV": -7.7, "upper_mark_eV": -0.3}}, "shares_within_0.3_eV_of_the_valence_band_top_percent": {"O 2p": 78, "N 2p": 20, "the rest": 1}, "shares_within_0.3_eV_of_the_conduction_band_bottom_percent": {"O 2p": 57, "N 2p": 40, "the rest": 4}, "shares_of_the_highest_filled_state_percent": {"O 2p": 67, "N 2p": 32, "the rest": 1}, "shares_of_the_lowest_empty_state_percent": {"O 2p": 56, "N 2p": 39, "the rest": 5}}, "structure": {"cell": {"a": 6.629, "b": 9.067, "c": 9.146, "beta": 128.62}, "sites": [["K", "4e", 0.0239, 0.1544, 0.1664], ["N", "4e", 0.353, 0.1241, 0.5946], ["N", "4e", 0.3802, 0.0401, 0.7315], ["N", "4e", 0.4235, 0.6596, 0.8723], ["O", "4e", 0.1842, 0.0411, 0.7194], ["O", "4e", 0.2081, 0.6603, 0.7162], ["O", "4e", 0.4294, 0.036, 0.1559], ["O", "4e", 0.455, 0.7018, 0.0145]], "relaxed_in": "r²SCAN", "starting_structure": "a measured one from the Crystallography Open Database"}, "ground_state": {"method": "r²SCAN", "program": "our DFT code", "energy_above_hull_meV_per_atom": 251, "magnetic_order": "none"}, "notes_on_the_results": {"notes": ["The highest energy at which K 3p holds most of the states is −10.69 eV, and the next band begins 1.75 eV above that."]}, "run_times": {"this_property": ["Our DFT code, r²SCAN single point with density of states (32 atoms, 48 k-points, 432-point k-mesh for the density of states): 62 s on 16 vCPUs (AMD EPYC)."]}}